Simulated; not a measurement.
{"formula": "AuSe", "space_group": "C2/m", "property": "relaxed structure and ground state", "method": {"name": "vdW-DF-cx", "program": "VASP 6.6.1", "in_general": "The crystal is relaxed with density functional theory in VASP, a plane-wave PAW code, using vdW-DF-cx, a nonlocal van der Waals functional, with spin. DFT starts from a learned potential's guess (PET-MAD or PET-OMat) where that lies near the starting structure, and from the starting structure too where the guess goes far. A few collinear magnetic orders are tried wherever a moment survives, and the relaxation keeps the starting symmetry unless such an order lowers it. All this is at 0 K, for perfectly ordered crystals, without zero-point energy, spin–orbit coupling or a Hubbard U. VASP gives the energies, forces and stresses, and our own optimiser moves the atoms and the cell, with the stress corrected for the finite cutoff.", "caveats": ["Another known form has the same space group, so a measurement may be of that."]}, "structure": {"cell": {"a": 7.815, "b": 3.741, "c": 6.432, "beta": 108.89}, "sites": [["Au", "2a", 0, 0, 0], ["Au", "2d", 0, 0.5, 0.5], ["Se", "4i", 0.1733, 0, 0.741]], "relaxed_in": "vdW-DF-cx", "starting_structure": "a measured one from the Crystallography Open Database", "before_relaxation": {"space_group": "C2/m", "cell": {"a": 8.355, "b": 3.663, "c": 6.262, "beta": 106.03}, "sites": [["Au", "2a", 0, 0, 0], ["Au", "2d", 0, 0.5, 0.5], ["Se", "4i", 0.162, 0, 0.732]]}}, "values": {"volume_Å3_per_atom": 22.24, "density_g_per_cm3": 10.3, "formation_energy_eV_per_atom": -0.029, "band_gap_eV": 0.0, "magnetic_order": "none"}, "measured": ["Measured at an unlisted temperature: a = 8.355 Å, b = 3.663 Å, c = 6.262 Å and β = 106.03° (Rabenau and Schulz, Journal of the Less Common Metals, 1976; COD 1510294). The relaxed volume is 3.4% smaller. In the measured cell, the relaxed fractional coordinates put every atom within 0.10 Å of its measured place."], "notes_on_the_results": {"notes": ["Relaxed AuSe: space group C2/m, 4 atoms in the primitive cell, 22.24 Å³ per atom, 10.30 g/cm³", "Neighbours: Au1 has 6 Se (2 at 2.46 and 4 at 3.17 Å, the nearest two 180° apart). Au2 has 6 Se (4 at 2.53 and 2 at 3.39 Å) [AuSe₄ square, angles 84 to 96°]. Se has 6 Au (3 at 2.46 to 2.53 and 3 at 3.17 to 3.39 Å). The shortest Au–Au distance is 3.72 Å.", "The strongest bonds, judged by their lengths, form layers, but the longer bonds between those, of which the shortest is Au–Se at 3.17 Å, add up to enough for the network to count as three-dimensional. They wouldn't if all were about 0.1 Å longer, so calling it three-dimensional says little about how firmly the layers hold.", "Formation energy: −0.029 eV per atom, from fcc Au (space group Fm-3m) and trigonal Se (space group P3_121).", "Magnetism: no moments. No lower state came from starting with parallel spins.", "Band gap (vdW-DF-cx): none, so it is a metal. Its electrons could fill whole bands, but these overlap the next by at least 0.77 eV. The density of states at the Fermi level, averaged over about 0.1 eV, is 0.15 per eV per atom."]}, "run_times": {"this_calculation": ["VASP, vdW-DF-cx single point, 3 runs (4 atoms, light settings): from 26 s (50 k-points, spin-polarised) to 60 s (288 k-points, spin-polarised) on 16 vCPUs (Intel Xeon), summing to 1.9 min.", "The learned potential PET-OMat, finite-difference Hessian to precondition DFT's relaxation, 3 runs (4 atoms): 9 to 10 s each on 4 vCPUs (AMD EPYC), summing to 29 s.", "VASP, vdW-DF-cx relaxation, 3 runs (4 atoms): from 1.8 min (240 k-points, 3 steps) to 6.3 min (1,176 k-points, 4 steps) on 16 vCPUs (Intel Xeon), summing to 11 min.", "VASP, vdW-DF-cx single point with band energies (4 atoms, 576 k-points, bands at 343 k-points): 2.1 min on 16 vCPUs (Intel Xeon).", "Together these used 4.1 vCPU-hours."]}}